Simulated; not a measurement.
{"step": "CH3CH2CH* → CH3CH2C* + H*", "face": "Pt(111)", "about": "Part of a network of reactions for the thermal atomic layer deposition of Pt on itself. The slab was cut from the crystal at rev-vdW-DF2's lattice (a = 3.954 Å), and is 6.8 Å thick, with its lowest 50% of atoms held. In rev-vdW-DF2's tests of this slab with Cl, CO and an adatom, a finer k-mesh than the energies' moved an energy of adsorption by up to 0.02 eV (1.5%), a wider cell (where the site was the same) by 0.03 eV (1.7%), and more held layers by 0.04 eV (2.7%), where the percentages are of those energies' mean size.", "method": "Plane-wave PAW DFT in our DFT code. rev-vdW-DF2 made the structures and vibrations, from starts that learned potentials proposed, and r²SCAN+rVV10, optB88-vdW and RPBE are single points on those structures. optB88-vdW is close kin to rev-vdW-DF2, so their agreement shows little, and RPBE has no dispersion, so it binds large fragments too weakly. A star marks what is adsorbed. Each fragment is alone in its cell on a clean face, where a film that grows is crowded and rough. Energies are electronic, with no zero-point energy unless they say so. The slab is Pt76, with its lowest 38 atoms held, in a cell of 1.29 nm² by 25 Å, with a dipole correction. Its k-mesh is 2×2 shifted for structures and 3×3 shifted for energies, which are extrapolated from a Gaussian smearing of 0.2 eV. Each energy had a search for lower electronic states. rev-vdW-DF2's also tested for a magnet, and the other methods have spin only where it found one. Wavenumbers are with the slab held still, so by the reduced mass the stretch of a bond to one of its atoms is too low, by up to about half where that atom is much the lighter. Reactants and products are each at their lowest found, and apart, from runs that aren't among those timed here. Atoms count as bonded within 1.22 times the sum of their covalent radii plus 0.1 Å, and hollows of different stacking aren't told apart.", "search": "The learned potential PET-MAD began 18 scans and 40 guesses with the bonds half made, and refined the lowest, which it also tried at 24 other places. Another learned potential climbed from 32 copies of the lowest tops. DFT tried 3 of the lowest paths, and a lower one may exist. Moves between sites and conformers are taken to be faster than the step. One calculator jumped between all these structures, which is the likely cause of any warning on its trajectory's energy.", "known_errors": ["Against 15 barriers of small molecules on Ru, Rh, Ir and NiAl, derived from measurements (three are those of functionals that match molecular beams, one of them RPBE), the mean absolute error was 0.41 eV (46% of the mean size) in rev-vdW-DF2, 0.50 (55%) in r²SCAN+rVV10, 0.35 (39%) in optB88-vdW and 0.16 (18%) in RPBE. On average rev-vdW-DF2 put the 7 from the gas 0.56 eV (77%) too low, the 5 splittings on the surface 0.29 eV (31%) too low and the 3 recombinations 0.28 eV (22%) too high. In rev-vdW-DF2, 29 differences between them of over 0.2 eV (0.87 on average) were 58% off, and 86% had the right sign. So rev-vdW-DF2 missed our pass mark (0.2 eV and 25%, with differences under 50% off and 85% right in sign). RPBE met it. Trends between faces are barely tested. No measured case had a halogen, a precursor or a large ligand, or was on Mo or a silicide.", "A random 162 steps were searched again on PET-MAD alone, about three times as hard and from another seed. In rev-vdW-DF2 its top was over 0.1 eV lower (about 14% of a typical barrier) in 24, and that much higher in 11. Only 10 of the lower ones were converged saddles that lead to the products, and those were at most 0.5 eV lower.", "As a test of the program alone, VASP made r²SCAN+rVV10 single points on the same structures for 1099 steps of smaller fragments without spin. Its barriers differed from our DFT code's by a mean 0.004 eV (0.6% of their mean size), and by at most 0.03."], "outcome": "The top is a saddle that was converged on DFT's forces, with a negative curvature along its mode. DFT relaxations from its two sides gave the structures before and after it. Those could stop at 0.05 eV/Å, so either may be a shelf and no true minimum. The saddle's mode hardly changes the reacting C–H distance, so it's mainly another motion, such as a turn, a slide or an approach to the slab.", "top_above_the_reactants_eV": {"rev-vdW-DF2": 0.2, "r²SCAN+rVV10": 0.15, "optB88-vdW": 0.25, "RPBE": 0.27, "range": "0.12 eV, 55% of their mean size (0.10 eV without RPBE)"}, "reaction_energy_eV": {"rev-vdW-DF2": -0.8, "r²SCAN+rVV10": -0.95, "optB88-vdW": -0.7, "RPBE": -0.75, "range": "0.25 eV, 31% of their mean size (0.25 eV without RPBE)", "signs": "agree"}, "rates": {"about": "By transition-state theory, at kT/h over the highest in free energy of the top and the two sides, with no tunnelling, diffusion or count of equivalent paths. Where two fragments meet, a constant is per site, and is to be multiplied by both coverages. The adsorbate's atoms vibrate harmonically on a rigid slab, with imaginary modes and those under 50 cm⁻¹ raised to that, which understates the entropy of what is loosely bound.", "°C": [200, 300, 400], "forward": {"rev-vdW-DF2_zero_point_change_to_the_top_eV": -0.05, "rev-vdW-DF2_prefactor_over_the_top_at_300_°C_per_s": "3.0e+12", "log10_rate_constant_per_s": {"rev-vdW-DF2": [10.9, 11.2, 11.4], "r²SCAN+rVV10": [11.5, 11.6, 11.8], "optB88-vdW": [10.3, 10.7, 11.0], "RPBE": [10.1, 10.5, 10.8], "range": [1.4, 1.1, 1.0], "range_without_RPBE": [1.2, 0.9, 0.8]}}, "backward": {"rev-vdW-DF2_zero_point_change_to_the_top_eV": 0.08, "rev-vdW-DF2_prefactor_over_the_top_at_300_°C_per_s": "3.1e+12", "log10_rate_constant_per_s": {"rev-vdW-DF2": [0.9, 2.9, 4.4], "r²SCAN+rVV10": [0.0, 2.1, 3.7], "optB88-vdW": [1.5, 3.4, 4.7], "RPBE": [0.8, 2.8, 4.3], "range": [1.5, 1.3, 1.0], "range_without_RPBE": [1.5, 1.3, 1.0]}}}, "in_rev-vdW-DF2": {"apart": {"CH3CH2CH*": "C to 2 Pt", "CH3CH2C*": "C to 3 Pt", "H*": "H to 3 Pt"}, "along_the_path": {"before": {"eV_against_the_top_on_the_structures_mesh": -0.05, "parting_C1–H2_Å": 1.11, "bonded": "C to 2 Pt"}, "top": {"eV_against_the_top_on_the_structures_mesh": 0.0, "parting_C1–H2_Å": 1.19, "bonded": "C to 3 Pt; H to 1 Pt"}, "after": {"eV_against_the_top_on_the_structures_mesh": -0.76, "parting_C1–H2_Å": 2.56, "bonded": "C to 3 Pt; H to 1 Pt"}}, "at_the_top": {"bonds_to_the_slab_Å": {"C1–Pt(s)": [2.04, 2.04, 2.5], "H2–Pt(s)": [1.87]}, "own_bonds_Å": {"C1–H2": 1.19, "C1–C3": 1.52, "C3–H4": 1.11, "C3–H5": 1.11, "C3–C6": 1.53, "C6–H7": 1.1, "C6–H8": 1.1, "C6–H9": 1.1}, "bader_charge_e": -0.01, "bader_charges_e": {"C1": -0.18, "H2": 0.01, "C3": 0.06, "H4": 0.03, "H5": 0.03, "C6": 0.02, "H7": 0.01, "H8": 0.01, "H9": 0.01}, "work_function_eV": {"clean": 5.95, "with_it": 5.34}, "d_band_centre_of_the_bonded_atoms_when_clean_eV": -2.18, "largest_move_of_a_slab_atom_Å": 0.15, "wavenumbers_cm-1": "22 40 129 171 242 394 402 497 668 760 861 1002 1025 1041 1235 1262 1345 1387 1408 1430 1435 1960 2898 2926 2927 2991 3005", "structure_Å": "C1 0.00 0.00 1.49; H2 -0.47 -1.08 1.67; C3 0.20 0.47 2.92; H4 0.83 -0.29 3.42; H5 -0.79 0.41 3.41; C6 0.81 1.85 3.12; H7 1.81 1.92 2.68; H8 0.17 2.63 2.67; H9 0.90 2.07 4.20; Pt(s) -0.79 -1.84 -0.01; Pt(s) -1.07 1.08 0.13; Pt(s) 1.52 -0.04 0.13"}}, "doubts": ["Some of these results are doubtful; see the notes after them."], "notes_on_the_results": {"doubts": ["On a rigid slab the saddle has no imaginary mode, so its lowest one is left out of the rates."]}, "run_times": ["a search for a fragment's poses with the learned potential PET-MAD (85 atoms): 783 s on 16 vCPUs (Intel Xeon).", "a search for a step's saddles with the learned potential PET-MAD (85 atoms): 904 s on 16 vCPUs (AMD EPYC).", "rev-vdW-DF2 search for a saddle and its ends in our DFT code, with the learned potential PET-MAD choosing the steps, 2 runs (85 atoms): 226 to 1,171 s each on 16 vCPUs (AMD EPYC).", "rev-vdW-DF2 relaxation of a slab in our DFT code (76 atoms): 85 s on 16 vCPUs (Intel Xeon).", "rev-vdW-DF2 single point on a slab in our DFT code, with a search for lower electronic states, 3 runs (76 to 85 atoms): 26 to 554 s each on 16 vCPUs (AMD EPYC).", "r²SCAN+rVV10 single point on a slab in our DFT code, with a search for lower electronic states, 2 runs (76 to 85 atoms): 201 to 295 s each on 16 vCPUs (AMD EPYC).", "optB88-vdW single point on a slab in our DFT code, with a search for lower electronic states, 2 runs (76 to 85 atoms): 94 to 106 s each on 16 vCPUs (AMD EPYC).", "RPBE single point on a slab in our DFT code, with a search for lower electronic states, 2 runs (76 to 85 atoms): 88 to 218 s each on 16 vCPUs (Intel Xeon).", "searches for saddles and their ends with a learned potential, and not DFT (85 atoms): 38 s on one shared H100.", "rev-vdW-DF2 force constants of an adsorbate by finite differences in our DFT code, 2 runs (85 atoms): 510 to 1,335 s each on 16 vCPUs (AMD EPYC, Intel Xeon)."]}